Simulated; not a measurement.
{"formula": "RhPtZn", "space_group": "Pm", "property": "relaxed structure and formation energy", "method": {"name": "r²SCAN", "program": "dft", "known_error": "On alloys and other crystals with few anions or none in our tests, it missed measured formation enthalpies by 0.05 eV per atom and volumes by 1.5% on average. Its competing phases and elements may have used any of our builds. Put on one zero, their energies agreed within 0.13 meV per atom in nine of ten, but about one magnetic run in fifty ended in another state."}, "notes": ["A learned potential took the relaxation's first steps, and DFT finished it. No distortion of lower symmetry was looked for, except any that an order of spins or orbitals brings, so the crystal may be unstable against one.", "The values with spin–orbit coupling rest on a further run, with no atom moved. All the others leave it out.", "The hull is built from a list of measured and predicted phases of these elements, in the same method. Most of those were relaxed by a learned potential and then loosely by DFT, which in a few left the potential's cell as it was.", "In our tests the cohesive energies of 22 transition metals missed by 0.4 eV per atom on average, and a compound carries its elements' errors in proportion.", "The states at the Fermi level are averaged over about 0.1 eV.", "A label such as Rh1 counts that element's sites, in the structure's order.", "The formation energy is relative to fcc Rh, fcc Pt and hcp Zn.", "Our list of phases has no other structure of this formula, so none was compared."], "values": {"formation_energy_eV_per_atom": -0.338, "energy_above_hull_meV_per_atom": 83, "cohesive_energy_eV_per_atom": 4.54, "band_gap_eV": 0.0, "states_at_fermi_level_per_eV_per_atom": 0.68, "unenhanced_sommerfeld_coefficient_mJ_per_K2_per_mol_of_atoms": 1.59, "density_g_per_cm3": 14.3, "volume_Å3_per_atom": 14.06, "magnetic_order": "none", "formation_energy_with_spin_orbit_eV_per_atom": -0.329, "band_gap_with_spin_orbit_eV": 0.0, "states_at_fermi_level_with_spin_orbit_per_eV_per_atom": 0.68, "dimensions_of_bonding": 3, "is_polar": true, "nearest_neighbours_Å": {"Pt–Zn": 2.6, "Rh–Zn": 2.62}, "neighbours": {"Rh1": "6 Zn (2 at 2.62, 2 at 2.68 and 2 at 2.70 Å), 3 Pt (2 at 2.71 and 1 at 2.89 Å) and 3 Rh (1 at 2.74 and 2 at 2.78 Å)", "Rh2": "4 Zn (2 at 2.63 and 2 at 2.67 Å), 5 Pt (2 at 2.68, 2 at 2.69 and 1 at 2.78 Å) and 3 Rh (1 at 2.74 and 2 at 2.78 Å) [cuboctahedron]", "Pt1": "6 Zn (2 at 2.60, 2 at 2.68 and 2 at 2.70 Å), 4 Pt (2 at 2.78 and 2 at 2.80 Å) and 2 Rh at 2.78 and 2.89 Å", "Pt2": "2 Zn at 2.65 and 2.69 Å, 6 Rh (2 at 2.68, 2 at 2.69 and 2 at 2.71 Å) and 4 Pt (2 at 2.78 and 2 at 2.80 Å) [cuboctahedron]", "Zn1": "4 Rh (2 at 2.62 and 2 at 2.67 Å), 5 Pt (2 at 2.68, 1 at 2.69 and 2 at 2.70 Å) and 3 Zn (2 at 2.78 and 1 at 3.10 Å)", "Zn2": "3 Pt (2 at 2.60 and 1 at 2.65 Å), 6 Rh (2 at 2.63, 2 at 2.68 and 2 at 2.70 Å) and 3 Zn (2 at 2.78 and 1 at 3.10 Å)"}, "lowest_mixture_of_other_formulas": [{"formula": "PtZn", "space_group": "P4/mmm", "share_of_atoms": 0.667, "formation_energy_eV_per_atom": -0.632, "structure_is_from": "the Materials Project"}, {"formula": "Rh", "share_of_atoms": 0.333}], "energy_above_that_mixture_meV_per_atom": 83}, "structure": {"cell": {"a": 4.596, "b": 2.782, "c": 6.695, "beta": 99.67}, "sites": [["Rh", "1a", 0, 0, 0], ["Rh", "1a", 0.2627, 0, 0.6614], ["Pt", "1a", 0.5179, 0, 0.3126], ["Pt", "1b", 0.7652, 0.5, 0.6641], ["Zn", "1b", 0.0261, 0.5, 0.3337], ["Zn", "1b", 0.4924, 0.5, 0.9829]], "relaxed_in": "r²SCAN", "before_relaxation": {"source": "a calculated one from the Open Quantum Materials Database", "space_group": "Pm", "cell": {"a": 4.627, "b": 2.817, "c": 6.749, "beta": 98.13}, "sites": [["Rh", "1a", 0, 0, 0], ["Rh", "1a", 0.2807, 0, 0.6603], ["Pt", "1a", 0.5586, 0, 0.312], ["Pt", "1b", 0.7828, 0.5, 0.6642], ["Zn", "1b", 0.0677, 0.5, 0.3352], ["Zn", "1b", 0.4897, 0.5, 0.9815]]}}, "notes_on_the_results": {"notes": ["No lower state came from starting with parallel or opposed spins."]}, "run_times": {"relaxation_and_ground_state": ["The learned potential PET-MAD, first guess at the structure, which DFT may not use (6 atoms): 17 s on 4 vCPUs (AMD EPYC).", "r²SCAN single point, 9 runs (6 atoms): from 18 s (396 k-points, light settings) to 46 s (396 k-points, spin-polarised, light settings) on 4 vCPUs (Intel Xeon), summing to 4.5 min.", "r²SCAN single point, 4 runs (12 atoms, 192 k-points, spin-polarised, light settings): 14 to 31 s each on 16 vCPUs, summing to 83 s.", "r²SCAN relaxation (6 atoms, 432 k-points, 6 steps): 18 s on 16 vCPUs (Intel Xeon).", "r²SCAN single point with band energies (6 atoms, 490 k-points, bands at 672 k-points): 19 s on 16 vCPUs (Intel Xeon).", "r²SCAN single point with density of states (6 atoms, 252 k-points, 2,016-point k-mesh for the density of states): 14 s on 16 vCPUs (Intel Xeon).", "r²SCAN+SOC single point with density of states (6 atoms, 252 k-points, 2,016-point k-mesh for the density of states): 55 s on 16 vCPUs (Intel Xeon).", "Together these used 69 vCPU-minutes."]}}